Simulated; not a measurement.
{"formula": "La3IrPt2Zn3", "space_group": "P-62m", "property": "Bader charges", "method": {"name": "r²SCAN, with Bader's analysis of the density", "program": "our DFT code", "known_error": "In our tests on over 100 crystals, our DFT code's and VASP's mean charges of an element differed by 0.01 e in the median, and by about 0.3 e at most, in perchlorates, where our DFT code's match a calculation with all the electrons."}, "notes": ["A Bader charge is not an oxidation state: in a salt it's usually smaller, and in an alloy it also counts how the atoms share the space.", "Our own script averages the atoms' charges, and gives any maximum of the density on a bond between two like atoms of a non-metal or metalloid to those atoms.", "Electrons between the atoms, as in an electride, count as an atom's unless the density has a maximum there.", "The values leave out spin–orbit coupling."], "structure": {"cell": {"a": 7.402, "c": 4.093}, "sites": [["La", "3f", 0.4086, 0, 0], ["Ir", "1a", 0, 0, 0], ["Pt", "2d", "1/3", "2/3", 0.5], ["Zn", "3g", 0.7743, 0, 0.5]], "relaxed_in": "r²SCAN", "starting_structure": "a calculated one from the Open Quantum Materials Database"}, "values": {"mean_charges_e": {"La": 1.49, "Ir": -1.49, "Pt": -1.56, "Zn": 0.04}, "mean_basin_volumes_Å3": {"La": 21.2, "Ir": 25.3, "Pt": 27.7, "Zn": 16.6}}, "ground_state": {"method": "r²SCAN", "program": "our DFT code", "energy_above_hull_meV_per_atom": 10, "magnetic_order": "none"}, "run_times": {"this_property": ["Our DFT code, r²SCAN single point with Bader charges (9 atoms, 588 k-points): 39 s on 4 vCPUs (AMD EPYC)."]}}